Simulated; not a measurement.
{"formula": "Mg3V2O8", "space_group": "R-3m", "property": "point defect", "of": {"defect": "Ni on Mg's site"}, "method": {"name": "HSE06 supercell at one k-point, with the atoms held where r²SCAN left them after a search in PBEsol, and corrected for its size", "program": "VASP 6.6.1, with our DFT code for the band gap and the permittivities, and pydefect 0.10.1 for the correction", "known_error": "Twelve levels of V to Ni in five semiconductors, none an oxide or halide, lay 0.2 eV too near the valence band on average and up to 0.75."}, "notes": ["Charges from +2 to −2 were calculated, in a supercell of 78 atoms whose images lie 9.8 Å apart. There, at one mean-value k-point, away from Γ, VASP relaxed 25 defect structures with PBEsol, and then, with r²SCAN, the best at each charge that the defect held. A relaxation stops, often at its first step in the second functional, once it is predicted to gain under 4 meV more in the first or 8 meV in the second, and that gain is counted. One that runs out of steps may have up to 50 meV left. The size correction (after Kumagai and Oba) uses a static permittivity of 8.4 to 9.3 by axis.", "VASP then ran HSE06 on five of the defect's structures and on the perfect cell, with the atoms held. Those are the states that were stable in r²SCAN or might become so, with any other spin that lay lowest in PBEsol but that neither of the two could hold, and the hybrid hasn't tested any other charge. The valence-band top is the perfect cell's highest level, moved by r²SCAN's step from its k-point to the true top, and the gap of 5.0 eV is HSE06's by our DFT code.", "An electron that might trap itself beside it wasn't sought.", "The remaining notes are on the crystal's structure and ground state.", "In our tests on thirteen oxides of pentavalent V, the gap in r²SCAN was from 13% narrower than the measured one to 30% wider, and more often wider."], "caution": "Some of these results are doubtful; see the notes after them.", "structure": {"cell": {"a": 5.992, "c": 13.728}, "sites": [["Mg", "9d", 0.5, 0, 0.5], ["V", "6c", 0, 0, 0.3759], ["O", "6c", 0, 0, 0.2445], ["O", "18h", 0.154, 0.846, 0.5824]], "relaxed_in": "r²SCAN", "starting_structure": "a calculated one from the Materials Project"}, "values": {"stable_charges": null, "transition_levels": null}, "ground_state": {"method": "r²SCAN", "program": "our DFT code", "energy_above_hull_meV_per_atom": 19, "magnetic_order": "none"}, "notes_on_the_results": {"notes": ["Its levels in HSE06 aren't settled, since not every run finished soundly.", "Counting from the valence-band top, the study from r²SCAN's energies, in the same gap, has (+2/+1) at 0.82 eV; (+1/0) at 1.32 eV; (0/−1) at 4.32 eV.", "These further numbers aren't settled. By HSE06's own states, at +2, +1, 0 and −2, (+2/+1) lies 0.21 eV above the valence-band top, and (+1/0) lies 0.83 eV above the valence-band top.", "The remaining notes are on the crystal's structure and ground state.", "The crystal lies 19 meV per atom above another structure of this formula, one from the Materials Project in space group Cmce."]}, "run_times": {"this_property": ["Our DFT code, r²SCAN single point (13 atoms, 4×4×4 k-mesh): 5 s on 4 vCPUs (AMD EPYC).", "Our DFT code, HSE06 single point with band energies (13 atoms, 50 k-points, bands at 4 k-points): 32 s on 16 vCPUs (AMD EPYC).", "Our DFT code, r²SCAN single point with band energies (13 atoms, 5×5×5 k-mesh, bands at 4 k-points): 6 s on 4 vCPUs (AMD EPYC).", "Our DFT code, r²SCAN DFPT Γ-point phonons, permittivity and Born charges with their ground state (13 atoms, 4×4×4 k-mesh, further k-points of its own for the field's response): 18 s on 16 vCPUs (AMD EPYC).", "pydefect, finite-size charge corrections, 27 runs: 2 to 3 s each on 4 vCPUs, summing to 68 s.", "Its runs, timed or not, include those on the perfect crystal, and the semilocal search for the defect's structures."]}}